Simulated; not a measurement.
{"material": "Ia-3 La₂O₃(110) on Fm-3m Pd(110)", "what": "A dielectric film's permittivity, and the inverse capacitance of its ideal interface, calculated in r²SCAN+rVV10", "check_against_measurements": "The interface capacitance from this method failed its check against measurements, so it is only an ideal, abrupt interface's and shouldn't be taken for a real device's. On six measured capacitors it did worse than guessing, being about 60 m²/F too low for two of amorphous Al₂O₃, for which sapphire stood in, and from 7 too low to 9 too high for the others. The permittivities were far better than guessing, but also missed the bars that were set beforehand: the static one through a few crystals with soft modes, and the electronic one narrowly.", "cell": {"method": "Both lattices are from r²SCAN+rVV10 in VASP, and the electrode is strained to fit the film. This is the pair's smallest fit, whose faces needn't be those that would grow. The learned potential PET-MAD, with D3's dispersion, relaxed 32 placings and chose the endings and how the two lie. r²SCAN+rVV10 in our DFT code then relaxed the stack to 0.01 eV/Å, within any symmetry that it nearly had, and with the electrode's last 3 Å held where that potential left it. The DFT runs have no spin. It wasn't searched for unstable modes, and nothing tests whether the two would react.", "film": {"bulk_lattice_lengths_A": [11.335, 11.335, 11.335], "atoms": 140, "thickness_between_outer_atoms_A": 26.3, "plane_at_the_interface_before_relaxing": "4 La and 6 O"}, "electrode": {"bulk_lattice_lengths_A": [3.897, 3.897, 3.897], "atoms": 56, "thickness_between_outer_atoms_A": 7.9, "plane_at_the_interface_before_relaxing": "8 Pd", "strain_in_the_plane": "+2.8% and +2.8%"}, "shortest_distance_across": "2.04 Å, from the electrode's Pd to the film's O"}, "definitions": "The permittivity is along the film's normal. For a film of thickness t, 1/C per area is t/(ε ε₀) plus this one interface's inverse capacitance, and a capacitor's other interface adds its own. t counts from where the film would begin if all its atoms had the density of its middle, and each Å by which that plane is moved into the film adds 11.29/ε m²/F. A negative value only means that the film acts thinner than t. The added oxide thickness is the same quantity in Å of SiO₂. The electrode's imperfect screening is included. A small part of that, the Fermi level's rise within its bands, was worked out from its levels outside the program. Here t counts from 0.93 Å above the electrode's highest atom. Our DFT code's own output counts t from the input's dielectric_boundary, midway between the two sides, and lacks that small part, so it prints another value.", "with_relaxed_ions": {"method": "r²SCAN+rVV10, on 3×3 k-points with 0.15 eV of Gaussian smearing. A charged sheet over the film draws in 3×10¹² electrons per cm², and the values come from a straight line through the potential's change in the film. The ions relax in its field, at 0 K, with the film free along its normal and in shear but clamped in its plane. Constant forces cancel those that the first relaxation left.", "program": "Our DFT code (PAW, 500 eV)", "known_error": "The permittivity was a median of 4% from measurements at room temperature, on 39 crystals, but four of the five measured above 30 came out 18 to 110% too high. The inverse capacitance failed its check, and in trials on about 40 stacks a thicker film, a tighter relaxation or an electrode's finer k-mesh moved it by up to 0.8 m²/F, but for one that then fell into another structure.", "errors_from_the_lines_bend_and_any_leak_alone": {"permittivity": 0.04, "inverse_capacitance_m2_per_F": 0.02}, "static_permittivity": 16.7, "inverse_interface_capacitance_m2_per_F": 0.9, "added_oxide_thickness_A": 0.3}, "with_frozen_ions": {"method": "r²SCAN+rVV10, on 3×3 k-points with 0.15 eV of Gaussian smearing. A charged sheet over the film draws in 3×10¹² electrons per cm², and the values come from a straight line through the potential's change in the film. The ions are frozen.", "program": "Our DFT code (PAW, 500 eV)", "known_error": "The permittivity was 5% too high on average, against 36 measured crystals. This inverse capacitance wasn't compared with measurements. A k-mesh twice as fine moved it by up to 0.3 m²/F on ten electrodes. VASP repeated it within 0.5 on five of the six stacks that had a value in both codes.", "errors_from_the_lines_bend_and_any_leak_alone": {"permittivity": 0.003, "inverse_capacitance_m2_per_F": 0.03}, "electronic_permittivity": 4.03, "inverse_interface_capacitance_m2_per_F": -0.8, "added_oxide_thickness_A": -0.3}, "bulk_crystal": {"method": "The dielectric response of the film's bulk crystal in r²SCAN+rVV10, along the film's normal, at 0 K and in a fixed cell", "program": "our DFT code", "known_error": "Against measurements, the electronic value was 5% too high on average (41 crystals). The static one was a median of 5% off (43), but up to 60% too high where a mode is soft, and over three times too high in rutile.", "pressure_at_this_lattice_GPa": 0.3, "static_permittivity": 16.6, "electronic_permittivity": 4.03}, "structure": {"about": "As relaxed above. The first 140 atoms are the film's.", "cell_in_the_plane_A": [[9.816, 0.0], [-3.272, 9.255]], "symbols": "O La O O La La O O La O La O O O La La O O O La O La O O La La O O La O La O O O La La O O O La O La O O La La O O La O La O O O La La O O O La O La O O La La O O La O La O O O La La O O O La O La O O La La O O La O La O O O La La O O O La O La O O La La O O La O La O O O La La O O O La O La O O La La O O La O La O O O La La O O O La Pd Pd Pd Pd Pd Pd Pd Pd Pd Pd Pd Pd Pd Pd Pd Pd Pd Pd Pd Pd Pd Pd Pd Pd Pd Pd Pd Pd Pd Pd Pd Pd Pd Pd Pd Pd Pd Pd Pd Pd Pd Pd Pd Pd Pd Pd Pd Pd Pd Pd Pd Pd Pd Pd Pd Pd", "positions_A": "4.17 9.17 42.13; 7.98 4.88 42.04; -2.44 7.13 42.07; 3.85 1.76 41.88; 4.95 7.02 41.84; 1.67 2.36 41.83; -0.63 2.87 41.77; 2.63 6.77 41.56; 1.92 9.10 41.67; 5.85 4.68 41.49; 8.38 1.12 40.33; 2.37 3.71 40.15; -0.91 5.56 40.08; 1.06 1.02 40.10; -1.78 7.88 39.95; 4.74 3.18 40.04; 0.60 8.23 39.84; 5.54 7.97 39.81; 6.01 1.15 39.85; 1.49 5.95 39.72; 5.76 4.54 38.25; 1.45 2.45 38.15; 8.78 2.27 38.18; 2.75 7.08 38.01; 4.94 0.01 37.94; 8.18 4.63 37.94; 3.83 2.18 37.89; -2.22 6.99 37.73; 5.12 6.81 37.72; 0.81 4.68 37.64; 5.09 3.35 36.19; 0.57 8.10 36.10; 1.06 1.32 36.09; 6.00 1.03 36.01; 8.37 1.42 35.96; 1.84 6.05 35.94; 5.52 8.30 35.87; 7.45 3.74 35.80; 4.18 5.54 35.78; -1.81 8.23 35.71; 0.90 4.62 34.23; 4.73 0.14 34.16; 4.06 2.54 34.15; 7.34 6.65 34.02; 1.64 2.32 33.93; 4.92 6.94 33.93; 2.50 7.24 33.84; 9.03 2.09 33.73; -1.44 4.49 33.71; 2.39 0.01 33.63; 1.83 5.66 32.16; 5.66 8.36 32.08; 5.65 0.90 32.07; 4.32 5.58 31.99; 4.73 3.21 31.93; -1.81 7.84 31.92; 7.10 3.61 31.86; 2.24 3.31 31.78; -0.54 5.80 31.77; 8.00 1.29 31.70; -0.78 9.19 30.22; 4.73 7.08 30.15; 2.24 6.90 30.13; -0.54 2.45 30.01; -1.63 4.63 29.92; 4.92 0.01 29.92; 7.10 6.81 29.83; 4.32 2.36 29.71; 1.83 2.19 29.69; 7.34 0.07 29.62; -1.44 7.97 28.14; 7.10 3.46 28.07; 4.32 5.95 28.05; -0.54 5.65 27.98; 1.83 6.05 27.91; 8.37 1.42 27.92; 2.24 3.68 27.85; 0.90 8.37 27.77; 0.90 0.91 27.76; 4.73 3.61 27.68; 4.17 9.25 26.21; 8.00 4.76 26.14; -2.48 7.17 26.12; 4.06 2.02 25.99; 4.91 6.94 25.90; 1.64 2.32 25.91; -0.78 2.61 25.82; 2.49 6.72 25.69; 1.83 9.13 25.67; 5.66 4.64 25.61; 8.37 1.03 24.14; 2.39 3.73 24.06; -0.88 5.53 24.05; 1.05 0.96 23.98; -1.82 7.84 23.90; 4.73 3.21 23.90; 0.56 8.25 23.82; 5.51 7.94 23.75; 6.00 1.17 23.74; 1.46 5.92 23.66; 5.77 4.56 22.19; 1.46 2.45 22.13; 8.78 2.28 22.12; 2.73 7.08 21.97; 4.91 0.01 21.88; -1.63 4.63 21.90; 3.83 2.19 21.80; -2.22 6.99 21.68; 5.10 6.81 21.64; 0.80 4.70 21.58; 5.11 3.34 20.11; 0.56 8.09 20.02; 1.05 1.31 20.05; 6.00 1.01 19.94; 8.37 1.42 19.92; 1.84 6.06 19.88; 5.51 8.31 19.80; 7.46 3.76 19.75; 4.18 5.52 19.72; -1.83 8.24 19.67; 0.92 4.66 18.15; 4.74 0.11 18.08; 4.08 2.52 18.11; 7.34 6.71 17.94; 1.65 2.34 17.91; 4.90 6.92 17.82; 2.50 7.24 17.79; 9.06 2.09 17.71; -1.45 4.53 17.64; 2.38 0.03 17.57; 1.81 5.68 16.10; 5.69 8.37 16.07; 5.75 0.91 16.05; 4.25 5.48 16.05; 4.71 3.17 15.90; -1.80 7.92 15.95; 7.08 3.53 15.99; 2.24 3.33 15.88; -0.54 5.96 15.91; 8.04 1.27 15.79; 0.72 1.05 6.00; -1.73 7.99 7.19; 0.72 1.05 8.61; -1.74 7.99 9.92; 0.72 1.06 11.22; -1.71 8.04 12.65; 0.73 1.09 13.86; 5.63 1.05 6.00; 3.18 7.99 7.19; 5.63 1.05 8.61; 3.19 7.99 9.93; 5.63 1.05 11.31; 3.20 7.98 12.64; 5.60 0.97 13.91; 5.63 7.99 6.00; 6.45 5.67 7.19; 5.63 7.99 8.61; 6.45 5.69 9.92; 5.64 8.03 11.32; 6.50 5.76 12.63; 5.63 8.07 13.93; -0.91 5.67 6.00; -0.10 3.36 7.19; -0.91 5.68 8.61; -0.10 3.38 9.92; -0.89 5.69 11.29; -0.10 3.38 12.62; -0.81 5.72 13.87; 0.72 7.99 6.00; 1.54 5.67 7.19; 0.72 7.99 8.61; 1.56 5.67 9.92; 0.73 7.99 11.23; 1.62 5.69 12.65; 0.76 8.01 13.86; 3.99 5.67 6.00; 4.81 3.36 7.19; 3.99 5.68 8.61; 4.82 3.37 9.92; 4.03 5.69 11.31; 4.82 3.37 12.64; 4.12 5.71 13.93; 7.27 3.36 6.00; 8.08 1.05 7.19; 7.27 3.37 8.61; 8.07 1.06 9.91; 7.27 3.40 11.29; 8.07 1.11 12.63; 7.27 3.51 13.87; 2.36 3.36 6.00; 3.18 1.05 7.19; 2.36 3.37 8.61; 3.18 1.06 9.92; 2.37 3.37 11.28; 3.18 1.05 12.64; 2.31 3.33 13.84"}, "run_times": ["structure search with the learned potential PET-MAD and D3 (196 atoms): 311 s on 16 vCPUs (AMD EPYC).", "r²SCAN+rVV10 relaxation of the stack in our DFT code (196 atoms): 670 s on 32 vCPUs (AMD EPYC).", "r²SCAN+rVV10 gating of the stack with frozen ions in our DFT code (196 atoms): 1,213 s on 32 vCPUs (AMD EPYC).", "r²SCAN+rVV10 gating of the stack with relaxed ions in our DFT code (196 atoms): 3,092 s on 60 vCPUs (Intel Xeon).", "r²SCAN+rVV10 dielectric response of the bulk crystal in our DFT code (40 atoms): 202 s on 32 vCPUs (AMD EPYC)."]}